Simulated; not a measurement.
{"formula": "Cd2Sn2Sb3P", "space_group": "C2", "property": "surface energy and work function", "of": {"face": "(1 0 0)", "termination": "half a plane of Sb, with Sn at 1.62 Å beneath it as cut"}, "method": {"name": "r²SCAN+rVV10 on a slab", "program": "dft", "known_error": "In our r²SCAN tests, work functions were 0.2 eV too low on average and up to 0.7 (37 faces of 16 crystals), and five elements' mean surface energies within 21% of measurement; compounds' are untested."}, "notes": ["The surface stress is rough: in our test on one face of a metal, it went from 0.8 to 1.9 N/m with the mesh and the thickness.", "The cut leaves half of one plane on each side, and a face that ends in a whole plane can have very different values.", "The cut breaks 4.9 Cd–Sb (2.80 to 2.81 Å) and 4.9 Sn–Sb (2.80 to 2.81 Å) bonds per nm², for the two new faces together.", "The slab is bare and stoichiometric. A learned potential (PET-OMat) chose its cut and starting positions, from which r²SCAN+rVV10 relaxed it. A reconstruction may have been missed, and no other thickness was tried.", "The values leave out spin–orbit coupling."], "caution": "Some of these results are doubtful; see the notes after them.", "values": {"surface_energy_J_per_m2": 0.58, "work_function_eV": null, "tensile_surface_stress_averaged_over_directions_N_per_m": 1.0, "outer_atoms_move_out_from_slab_middle_A": {"Sb": 0.11}}, "structure": {"cell": {"a": 13.976, "b": 6.402, "c": 6.34, "beta": 116.14}, "sites": [["Cd", "4c", 0.1145, 0, 0.841], ["Sn", "4c", 0.121, 0.4638, 0.3845], ["Sb", "2a", 0, 0.7268, 0], ["Sb", "4c", 0.2497, 0.7253, 0.758], ["P", "2b", 0, 0.2407, 0.5]], "relaxed_in": "r²SCAN+rVV10", "starting_structure": "a calculated one from the Open Quantum Materials Database", "slab": {"atoms": 32, "thickness_A": 12.5, "surface_cell": {"a": 6.4, "b": 12.68, "gamma": 90.0}}}, "ground_state": {"method": "r²SCAN+rVV10", "program": "dft", "energy_above_hull_meV_per_atom": 17, "magnetic_order": "none"}, "notes_on_the_results": {"notes": ["The crystal has next to no gap, but the slab has one of 0.69 eV, and its Fermi level is taken at the middle of that. So its levels are unreliable, and aren't given as values.", "Relaxing forms new Sb–Sb bonds of 2.88 Å.", "It moves Sn atoms by up to 1.2 Å, so the values are of a face that has rearranged, and may no longer end as it was cut.", "The remaining notes are on the crystal's structure and ground state.", "In r²SCAN+rVV10, a gap as narrow as this crystal's is often half the real one, or less."]}, "run_times": {"this_property": ["The learned potential PET-OMat, first guess at the structure, which DFT may not use (8 atoms): 13 s on 4 vCPUs (Intel Xeon).", "The learned potential PET-OMat, screening and relaxations of candidate slabs, 4 runs (at most 112 atoms): from 48 s (1 face) to 7.3 min (15 faces) on 16 vCPUs, summing to 9.8 min.", "r²SCAN+rVV10 relaxation in a fixed cell, 6 runs (cell with vacuum): from 80 s (32 atoms, 18 k-points, 5 steps) to 9.0 min (48 atoms, 18 k-points, 16 steps) on 16 vCPUs (AMD EPYC), summing to 22 min.", "r²SCAN+rVV10 single point, 9 runs: from 62 s (8 atoms, 864 k-points) to 3.4 min (48 atoms, 36 k-points, cell with vacuum) on 16 vCPUs, summing to 16 min.", "r²SCAN+rVV10 single point (8 atoms, 864 k-points): 2.8 min on 4 vCPUs (Intel Xeon 6975P-C).", "r²SCAN+rVV10 single point with band energies, 2 runs (bands at 14 k-points, cell with vacuum): 99 s (32 atoms, 45 k-points) and 3.8 min (48 atoms, 36 k-points) on 16 vCPUs (AMD EPYC).", "Together these used 14 vCPU-hours.", "These runs were for 6 cuts of its faces together."]}}